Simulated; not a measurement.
{"formula": "LiAg2PSe4", "space_group": "I-4", "property": "effective masses", "method": {"name": "r²SCAN without spin–orbit coupling or phonons, as the bare bands' conductivity masses, averaged over each edge's carriers at 300 K", "program": "The DFT code and BoltzTraP2 26.3.1", "known_error": "In our tests against HSE06 with spin–orbit coupling, r²SCAN's mean masses were 8% off for the electrons of 12 semiconductors and 13% off for the holes of nine, which were mostly too light."}, "notes": ["A carrier's mass is the harmonic mean over directions.", "The distance to the next band is the least at one k-point, among the states within 0.1 eV of the edge.", "Coordinates of k are in the reciprocal axes of the conventional cell.", "The remaining notes are on the crystal's structure and ground state.", "r²SCAN puts Cu's and Ag's filled d levels too high, so such a compound's gap is typically 0.6 to 1.1 eV too narrow, and can close."], "structure": {"cell": {"a": 5.917, "c": 11.06}, "sites": [["Li", "2a", 0, 0, 0], ["Ag", "2b", 0, 0, 0.5], ["Ag", "2c", 0, 0.5, 0.25], ["P", "2d", 0, 0.5, 0.75], ["Se", "8g", 0.2083, 0.276, 0.8674]], "relaxed_in": "r²SCAN", "starting_structure": "a calculated one from the Alexandria database"}, "values": {"electron_mass_mₑ": 0.24, "electron_masses_by_direction_mₑ": {"in the ab plane": 0.23, "along c": 0.26}, "electron_density_of_states_mass_mₑ": 0.23, "effective_density_of_conduction_states_at_300_K_per_cm3": 2.7e+18, "conduction_bottom_at": "Γ", "distance_to_the_next_conduction_band_eV": 0.94, "hole_mass_mₑ": 1.1, "hole_masses_by_direction_mₑ": {"in the ab plane": 0.96, "along c": 1.5}, "hole_density_of_states_mass_mₑ": 2.6, "effective_density_of_valence_states_at_300_K_per_cm3": 1.1e+20, "valence_top_at": "near k = (0.55, 0.03, 0)", "distance_to_the_next_valence_band_eV": 0.5}, "ground_state": {"method": "r²SCAN", "program": "dft", "energy_above_hull_meV_per_atom": 24, "magnetic_order": "none"}, "run_times": {"this_property": ["r²SCAN single point with band energies, 3 runs (8 atoms, 4×4×4 k-mesh): from 9 s (bands at 1 k-point) to 24 s (bands at 81 k-points) on 4 vCPUs (Intel Xeon), summing to 56 s.", "r²SCAN single point with band energies, 4 runs (8 atoms, 4×4×4 k-mesh): from 13 s to 20 s (both of those: bands at 320 k-points) on 16 vCPUs (Intel Xeon), summing to 71 s.", "BoltzTraP2, band interpolation and Boltzmann transport (8 atoms, 4 bands, 601 irreducible k-points): 18 s on 4 vCPUs (Intel Xeon).", "Together these used 24 vCPU-minutes."]}}